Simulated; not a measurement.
{"formula": "Sr2MgSi2O7", "space_group": "P-42_1m", "property": "the gap's shift by zero-point motion and by warming, and its slope", "method": {"name": "the gap with temperature, starting from the crystal as relaxed in r²SCAN", "program": "VASP 6.6.1; our DFT code; the learned potential PET-OMAD; the learned potential PET-MAD", "settings": {"functional": "r2SCAN"}, "run_in": "r²SCAN", "by_quantity": ["band gap: r²SCAN's gap plus its shift to 300 K, by r²SCAN's harmonic phonons, and in part a learned potential's expansion of a structure that it relaxed and DFT didn't", "slope of the gap with temperature, zero-point shift of the gap: r²SCAN's harmonic phonons, and in part a learned potential's expansion of a structure that it relaxed and DFT didn't"], "in_general": "Second-order perturbation theory (Allen, Heine and Cardona, non-adiabatic) shifts the ground state's band edges by PBEsol's or r²SCAN's harmonic phonons, corrected for long polar waves. Thermal expansion comes from a learned potential, which relaxes the crystal itself, and its effect from the ground state's method. Anharmonicity, spin–orbit coupling and excitons are omitted. PBE's zero-point shifts mostly lie within 25% of measured ones (Miglio and others, 2020), and slopes are usually too gentle. A run that names no functional takes r²SCAN where the tool allows that for the crystal, and otherwise PBEsol. In our tests on 15 crystals, r²SCAN's zero-point shifts were 40% over measured ones at the median. PBEsol's shifts are ABINIT's or Quantum ESPRESSO 7.5's, with our own pseudopotentials. r²SCAN's are VASP's, from displaced supercells. Our scripts join the sums and work out α, the expansion, supercells' force constants and, outside ABINIT, the longest waves."}, "caution": "Some of these results are doubtful; see the notes after them.", "values": {"zero-point_shift_of_the_gap_with_r²SCAN's_phonons_in_meV": -686, "shift_of_the_gap_at_300_K_from_the_static_crystal's_with_r²SCAN's_phonons_in_meV": -920, "change_of_the_gap_with_temperature_near_300_K_with_r²SCAN's_phonons_in_meV/K": -1.305, "change_of_the_gap_with_temperature_near_300_K_at_a_fixed_lattice_with_r²SCAN's_phonons_in_meV/K": -1.153, "zero-point_shift_of_the_gap_at_a_fixed_lattice_with_r²SCAN's_phonons_in_meV": -640, "shift_of_the_gap_at_300_K_at_a_fixed_lattice_with_r²SCAN's_phonons_in_meV": -846, "band_gap_at_300_K_with_r²SCAN's_phonons_in_eV": 4.34, "Fröhlich_coupling_α_of_the_more_strongly_coupled_carrier_with_r²SCAN's_phonons": 9.9}, "structure": {"cell": {"a": 8.013, "c": 5.163}, "sites": [["Sr", "4e", 0.1653, 0.6653, 0.492], ["Mg", "2a", 0, 0, 0], ["Si", "4e", 0.3613, 0.8613, 0.0561], ["O", "2c", 0, 0.5, 0.8369], ["O", "4e", 0.3601, 0.8601, 0.7454], ["O", "8f", 0.0794, 0.1899, 0.8019]], "relaxed_in": "r²SCAN", "starting_structure": "a measured one from the Crystallography Open Database"}, "notes_on_the_results": {"notes": ["The gap with temperature, by the non-adiabatic theory of Allen, Heine and Cardona in VASP, with r²SCAN's electrons and harmonic phonons in the ground state's own cell. Between the ground state's band edges this calculation has a gap of 5.25 eV.", "At a fixed lattice, zero-point motion moves the valence edge (at Z) by +434 meV and the conduction edge (at Γ) by −206, and so the gap by −640. At 300 K these are +577, −269 and −846 meV.", "For comparison, the long-range field of polar phonons alone would bind a hole by 528 meV (α = 9.9, with ⟨√m⟩² = 5.7 electron masses), and an electron by 147 meV (α = 2.7, with ⟨√m⟩² = 0.46 electron masses). That is Fröhlich's αħω, with ε∞ = 2.7, ε₀ = 7.9 and a mean polar phonon of 54 meV. The Born charges and ε∞ are by perturbation theory in our DFT code, with r²SCAN.", "The phonons' mean energy is 54 meV. The atoms' root mean square displacements along one axis at 0 and 300 K are, in pm: O 5.9 and 9.5; Mg 5.0 and 7.9; Si 4.2 and 7.1; Sr 4.2 and 8.9.", "The thermal expansion is by the quasi-harmonic approximation to first order, in the learned potential PET-OMAD, on a structure that the potential relaxed and DFT didn't. Put on the ground state's own cell, it changes the volume by +0.84% at 0 K and +1.45% at 300 K, by which temperature it has changed a by +0.45% and c by +0.55%. In r²SCAN that moves the gap by −46 and −74 meV, with a slope of −0.152 meV/K near 300 K. A second learned potential, PET-MAD, gives its own expansion, likewise of a structure that it relaxed, by which the gap in r²SCAN moves by −41 and −62 meV, with a slope of −0.121 meV/K. Such potentials' expansions are typically 10 to 20% off measurement, and they often err on which axis expands more.", "In all, the gap lies −686 meV from the static crystal's at 0 K, and −920 meV at 300 K. Near 300 K it changes by −1.305 meV/K: −1.153 by vibrations and −0.152 by expansion. With r²SCAN's static gap of 5.26 eV, that leaves 4.34 eV at 300 K.", "The phonons were calculated in one supercell, of 48 atoms and with one wave vector for its electrons, and interpolated to a mesh of 10×10×16, with a correction for longer polar waves. Halving that mesh moves the shifts at 0 and 300 K by 26 and 15 meV, and the slope by 0.05 meV/K. A hole couples so strongly that it may well trap itself, which this theory leaves out. The sum's broadening, of 20 meV, makes the polar phonons' part of the slope a tenth or two too steep. The interpolation has the atoms' dipoles but not their quadrupoles, which overstates the piezoelectric coupling to sound, and can steepen the gap's fall by a few hundredths of a meV/K."], "on_the_method": {"caveats": ["A hole couples so strongly that it may well trap itself, which this theory leaves out.", "A second learned potential, PET-MAD, gives its own expansion, likewise of a structure that it relaxed, by which the gap in r²SCAN moves by −41 and −62 meV, with a slope of −0.121 meV/K. Such potentials' expansions are typically 10 to 20% off measurement, and they often err on which axis expands more."]}}, "run_times": {"this_calculation": ["Our DFT code, r²SCAN single point, 8 runs (24 atoms): from 11 s (24 k-points) to 46 s (175 k-points) on 4 vCPUs (Intel Xeon), summing to 5.3 min.", "Our DFT code, r²SCAN DFPT permittivity and Born charges with their ground state (24 atoms, 24 k-points, further k-points of its own for the field's response): 16 s on 16 vCPUs (AMD EPYC).", "The learned potential PET-OMAD, relaxation, and quasi-harmonic phonons in supercells (24-atom unit cell): 4.8 min on 4 vCPUs (AMD EPYC).", "Our DFT code, r²SCAN single point with band energies, 7 runs (24 atoms, 24 k-points, bands at 31 k-points): 11 to 28 s each on 16 vCPUs, summing to 2.2 min.", "The learned potential PET-MAD, relaxation, and quasi-harmonic phonons in supercells (24-atom unit cell): 5.9 min on 4 vCPUs (AMD EPYC)."]}}